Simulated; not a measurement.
{"formula": "W2RhIr", "space_group": "Pmmm", "property": "Bader charges", "method": {"name": "r²SCAN, with Bader's analysis of the density", "program": "our DFT code", "known_error": "In our tests on over 100 crystals, our DFT code's and VASP's mean charges of an element differed by 0.01 e in the median, and by about 0.3 e at most, in perchlorates, where our DFT code's match a calculation with all the electrons."}, "notes": ["A Bader charge is not an oxidation state: in a salt it's usually smaller, and in an alloy it also counts how the atoms share the space.", "Our own script averages the atoms' charges, and gives any maximum of the density on a bond between two like atoms of a non-metal or metalloid to those atoms.", "Electrons between the atoms, as in an electride, count as an atom's unless the density has a maximum there.", "The values leave out spin–orbit coupling."], "structure": {"cell": {"a": 2.749, "b": 3.907, "c": 5.497}, "sites": [["W", "2q", 0, 0, 0.2506], ["Rh", "1f", 0.5, 0.5, 0], ["Ir", "1h", 0.5, 0.5, 0.5]], "relaxed_in": "r²SCAN", "starting_structure": "a calculated one from the Alexandria database"}, "values": {"mean_charges_e": {"W": 0.8, "Rh": -0.64, "Ir": -0.97}, "mean_basin_volumes_Å3": {"W": 13.5, "Rh": 15.1, "Ir": 16.9}}, "ground_state": {"method": "r²SCAN", "program": "our DFT code", "energy_above_hull_meV_per_atom": 19, "magnetic_order": "none"}, "run_times": {"this_property": ["Our DFT code, r²SCAN single point with Bader charges (4 atoms, 3,564 k-points): 46 s on 4 vCPUs (Intel Xeon)."]}}